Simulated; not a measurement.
{"series": "Na in the voids of amorphous Ti–Si–N with 43 to 50% N", "what_changes": "the share of Si", "about": "These values are gathered from the members' own records, and the series may have further members that aren't given here. A pair of members is compared in the methods that have both. The methods disagree on it if two put it in opposite orders, each by more than any stated margin, and it's otherwise too close to tell if one is within that margin. Signs are counted likewise. A percentage is null where the mean size is within the margin. Agreement between methods doesn't show that they're right.", "quantities": [{"quantity": "the mean solution energy of an extra atom that was put into a void, against its element, in eV", "methods_and_checks": ["Plane-wave PAW DFT, on paths that a learned potential proposed, in cells of 100 to 120 atoms that learned potentials quenched. The other methods are single points on them, and PBEsol's and RPBE's are scaled to their own volumes. This missed its check. It rests on three loose measurements of Cu's activation energy, with a mark of 25% on average. The last probably includes the energy of solution, and our mean top over the element is 58% under it. We found no value that we could use for amorphous Ta–N, Ta–Si–N, Ti–Si–N, W–N or a carbide. In 32 scored cases in metallic glasses the same barrier was on average 53% off, and too low in all. So these single hops' barriers and rates shouldn't be taken for those of long-range diffusion. No solution energy was checked. Sites differ, so in nitrides and carbides a case's mean solution energy has a standard error of about 0.24 eV (34% of its typical size), and its mean barrier one of 0.23 eV (18%). In other hosts those are 0.16 eV (26%) and 0.18 eV (16%)."], "members": [{"member": "amorphous TiN", "note": "Its record has doubts on 3 of 4 places.", "r²SCAN": 1.06, "PBEsol": 0.98, "RPBE": 1.25}, {"member": "amorphous Ti₄₂Si₈N₅₀", "note": "Its record has doubts on 1 of 6 places.", "PBEsol": -0.35, "RPBE": 0.04}, {"member": "amorphous Ti₃₅Si₂₂N₄₃"}]}, {"quantity": "the mean barrier of the lowest single hop that was found from where it came to rest, in eV", "methods_and_checks": ["Plane-wave PAW DFT, on paths that a learned potential proposed, in cells of 100 to 120 atoms that learned potentials quenched. The other methods are single points on them, and PBEsol's and RPBE's are scaled to their own volumes. This missed its check. It rests on three loose measurements of Cu's activation energy, with a mark of 25% on average. The last probably includes the energy of solution, and our mean top over the element is 58% under it. We found no value that we could use for amorphous Ta–N, Ta–Si–N, Ti–Si–N, W–N or a carbide. In 32 scored cases in metallic glasses the same barrier was on average 53% off, and too low in all. So these single hops' barriers and rates shouldn't be taken for those of long-range diffusion. No solution energy was checked. Sites differ, so in nitrides and carbides a case's mean solution energy has a standard error of about 0.24 eV (34% of its typical size), and its mean barrier one of 0.23 eV (18%). In other hosts those are 0.16 eV (26%) and 0.18 eV (16%)."], "members": [{"member": "amorphous TiN", "note": "Its record has doubts on 3 of 4 places.", "r²SCAN": 1.67, "PBEsol": 1.72, "RPBE": 1.56}, {"member": "amorphous Ti₄₂Si₈N₅₀", "note": "Its record has doubts on 1 of 6 places.", "r²SCAN": 1.81, "PBEsol": 1.71, "RPBE": 1.63}, {"member": "amorphous Ti₃₅Si₂₂N₄₃"}]}, {"quantity": "the mean energy at that hop's top, against the guest's element, in eV", "methods_and_checks": ["Plane-wave PAW DFT, on paths that a learned potential proposed, in cells of 100 to 120 atoms that learned potentials quenched. The other methods are single points on them, and PBEsol's and RPBE's are scaled to their own volumes. This missed its check. It rests on three loose measurements of Cu's activation energy, with a mark of 25% on average. The last probably includes the energy of solution, and our mean top over the element is 58% under it. We found no value that we could use for amorphous Ta–N, Ta–Si–N, Ti–Si–N, W–N or a carbide. In 32 scored cases in metallic glasses the same barrier was on average 53% off, and too low in all. So these single hops' barriers and rates shouldn't be taken for those of long-range diffusion. No solution energy was checked. Sites differ, so in nitrides and carbides a case's mean solution energy has a standard error of about 0.24 eV (34% of its typical size), and its mean barrier one of 0.23 eV (18%). In other hosts those are 0.16 eV (26%) and 0.18 eV (16%)."], "members": [{"member": "amorphous TiN", "note": "Its record has doubts on 3 of 4 places.", "r²SCAN": 2.72, "PBEsol": 2.7, "RPBE": 2.81}, {"member": "amorphous Ti₄₂Si₈N₅₀", "note": "Its record has doubts on 1 of 6 places.", "r²SCAN": 1.57, "PBEsol": 1.36, "RPBE": 1.67}, {"member": "amorphous Ti₃₅Si₂₂N₄₃"}]}]}